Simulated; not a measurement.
{"material": "amorphous In₆₂Al₃₈ oxide", "family": "amorphous oxide semiconductors", "design": {"base": "In", "second": "Al", "second_percent": 38, "third": null, "third_percent": 0, "fourth": null, "fourth_percent": 0}, "nominal_atomic_percent": {"Al": 15.2, "In": 24.8, "O": 60.0}, "method": "One cell of this glass, which learned potentials quenched from the melt and DFT then relaxed. One cell's values scatter about the glass's. Springs kept the hot anions from pairing. So fast a quench leaves more disorder than a real glass has, and the composition may really crystallise or unmix. VASP then calculated the cells in r²SCAN+rVV10 at one k-point, without spin. A cell counts as relaxed if no force is over 0.15 eV/Å. A learned potential proposes how the ions follow a strain or a field, and directions in which it slides are pinned. That can leave one cell's modulus a fifth too high. The moduli are Voigt's averages, an upper bound. Neighbours are counted within 1.32 times the cation's usual distance to its three nearest anions, and their means are over the cations. The mean bond length averages each kind of bond's median. The formation energy is from the elements' crystals and molecules, whose runs had their own cutoff and k-meshes, with no correction. The electrons' responses are plain r²SCAN's. The spectrum is of independent electrons on a finer mesh, with the empty bands raised by HSE06's shift. Tauc's line is fitted where α is 30,000 to 200,000 per cm, and no gap is given where it ends well below the cells' lowest transitions. The index is at 633 nm, from ε∞ in a finite field, with that spectrum's dispersion.", "check_against_measurements": {"summary": "Against measurements on dense films and bulk glasses of oxides and oxynitrides, this method's mean error, and its root-mean-square error in a change, were: density 1% low and 5% (45 cases); Young's modulus 18% low and 21% (29 cases); index 1% high and 3% (34 cases); dielectric constant κ 3% low and 37% (76 cases); Tauc gap 13% low and 23% (31 cases, and 1 with no value). Over amorphous materials of all sorts, they were 1% high and 2% for 50 bond lengths, and 1% high and 13% for 53 coordination numbers. No formation energy or thermal conductivity was compared.", "properties": {"density": {"bar": "met", "least_change_taken_as_resolved": "12%"}, "Young's modulus": {"bar": "missed, with an error in a change of 21% (23% among films), against a bar of 11% and 64% for predicting no change", "least_change_taken_as_resolved": "26%"}, "refractive index": {"bar": "missed, with an error in a change of 4.1% among films, against a bar of 3.5% and 19% for predicting no change", "least_change_taken_as_resolved": "7%"}, "dielectric constant κ": {"bar": "missed, with an error in a change of 37% (45% among films), against a bar of 15% and 90% for predicting no change", "least_change_taken_as_resolved": "57%"}, "mean bond length": {"bar": "missed, with an error in a change of 2.7% among films, against a bar of 2% and 22% for predicting no change", "least_change_taken_as_resolved": "4%"}, "mean coordination number": {"bar": "missed, with an error in a change of 13% (15% among films), against a bar of 10% and 69% for predicting no change", "least_change_taken_as_resolved": "17%"}}}, "atoms_in_the_cell": {"Al": 15, "In": 25, "O": 60}, "density_g_per_cm3": 5.599, "youngs_modulus_gpa": 127.653, "mean_coordination": 5.15, "mean_bond_length_angstrom": 2.038, "formation_energy_ev_per_atom": -2.299, "bulk_modulus_gpa": 112.676, "shear_modulus_gpa": 48.679, "failures": [], "structure_from_the_learned_potential": {"cubic_cell_side_angstrom": 10.82, "positions_angstrom": {"Al": [[7.485, 3.821, 6.285], [8.154, 6.465, 10.149], [5.286, 7.319, 9.328], [1.317, 5.718, 9.443], [8.645, 1.002, 6.919], [7.266, 9.353, 5.154], [2.376, 4.886, 1.057], [2.162, 2.432, 2.342], [9.355, 3.867, 8.858], [0.031, 0.603, 0.447], [5.12, 9.847, 2.721], [8.502, 0.868, 9.669], [4.789, 7.176, 6.196], [0.212, 4.685, 3.303], [6.263, 9.924, 7.585]], "In": [[0.635, 4.662, 6.697], [10.385, 8.143, 4.775], [6.931, 1.319, 3.93], [5.283, 2.385, 1.424], [5.169, 7.028, 1.393], [8.567, 6.494, 6.688], [2.577, 7.439, 3.459], [2.016, 2.322, 5.207], [9.895, 8.77, 9.164], [10.815, 7.249, 1.433], [6.237, 2.611, 8.918], [1.64, 10.299, 2.556], [8.647, 3.352, 1.16], [1.64, 7.809, 7.2], [2.399, 2.608, 10.053], [3.783, 10.097, 5.301], [8.02, 6.171, 3.464], [5.965, 10.194, 10.658], [2.366, 8.988, 10.273], [3.987, 4.587, 7.431], [3.488, 0.516, 8.311], [9.968, 1.006, 3.877], [4.69, 4.607, 3.67], [8.465, 9.471, 1.828], [0.633, 0.058, 7.394]], "O": [[6.047, 3.888, 7.323], [3.562, 10.675, 3.245], [9.447, 0.014, 8.397], [1.285, 9.053, 4.206], [9.342, 7.808, 2.828], [6.423, 6.503, 10.42], [3.903, 10.621, 10.325], [3.253, 2.997, 3.698], [8.136, 10.39, 0.013], [1.583, 1.317, 0.961], [0.206, 4.392, 8.793], [5.985, 8.879, 8.967], [3.276, 8.046, 5.717], [2.683, 4.663, 10.077], [8.489, 2.31, 8.462], [10.732, 8.977, 6.854], [5.789, 0.459, 1.787], [4.899, 10.814, 6.933], [7.51, 5.24, 5.252], [8.692, 4.748, 10.255], [8.511, 7.231, 8.57], [4.42, 8.201, 3.039], [6.027, 8.432, 6.21], [8.582, 2.076, 2.812], [3.993, 7.581, 10.506], [10.173, 1.074, 5.983], [0.772, 6.375, 3.397], [0.36, 3.781, 4.808], [2.347, 0.527, 6.178], [6.72, 0.555, 8.927], [1.174, 1.385, 3.509], [10.354, 10.631, 2.011], [7.678, 2.134, 5.794], [6.825, 2.756, 0.115], [2.378, 3.453, 6.834], [5.986, 3.027, 3.257], [1.012, 5.862, 0.418], [4.175, 2.532, 8.877], [2.157, 5.874, 7.739], [4.422, 5.609, 5.429], [3.465, 5.739, 2.196], [9.419, 4.873, 2.515], [0.835, 7.477, 9.238], [1.199, 3.891, 2.071], [0.373, 9.976, 10.333], [9.142, 7.682, 0.2], [6.239, 5.732, 2.595], [8.866, 4.462, 7.261], [8.297, 7.857, 5.099], [8.345, 10.32, 3.904], [6.353, 8.882, 1.598], [2.378, 9.498, 8.199], [10.63, 6.491, 6.11], [4.851, 6.52, 7.851], [1.775, 8.479, 1.501], [7.66, 10.355, 6.568], [3.407, 3.096, 1.117], [9.68, 1.84, 10.74], [5.879, 10.257, 4.322], [1.54, 1.309, 8.795]]}}, "structure_relaxed_by_dft": {"cubic_cell_side_angstrom": 10.789, "positions_angstrom": {"Al": [[7.49, 3.802, 6.271], [8.121, 6.437, 10.122], [5.268, 7.297, 9.317], [1.325, 5.716, 9.411], [8.618, 0.996, 6.911], [7.245, 9.327, 5.144], [2.401, 4.882, 1.048], [2.157, 2.436, 2.313], [9.355, 3.837, 8.839], [0.039, 0.605, 0.443], [5.116, 9.823, 2.723], [8.473, 0.868, 9.646], [4.77, 7.146, 6.191], [0.208, 4.678, 3.28], [6.244, 9.894, 7.57]], "In": [[0.605, 4.642, 6.673], [10.34, 8.153, 4.752], [6.92, 1.315, 3.906], [5.24, 2.375, 1.415], [5.145, 7.012, 1.406], [8.523, 6.477, 6.662], [2.574, 7.41, 3.479], [2.032, 2.318, 5.181], [9.844, 8.746, 9.142], [0.007, 7.242, 1.415], [6.208, 2.612, 8.9], [1.648, 10.278, 2.547], [8.61, 3.35, 1.158], [1.613, 7.786, 7.158], [2.346, 2.667, 9.976], [3.781, 10.058, 5.289], [8.004, 6.165, 3.448], [5.947, 10.166, 10.639], [2.353, 8.969, 10.247], [3.966, 4.569, 7.436], [3.472, 0.519, 8.295], [9.954, 1.023, 3.876], [4.698, 4.594, 3.668], [8.446, 9.457, 1.838], [0.633, 0.057, 7.361]], "O": [[6.063, 3.908, 7.322], [3.567, 10.664, 3.231], [9.42, 0.012, 8.381], [1.291, 9.052, 4.212], [9.327, 7.795, 2.816], [6.391, 6.462, 10.404], [3.893, 10.601, 10.31], [3.258, 2.995, 3.665], [8.117, 10.356, 0.015], [1.585, 1.328, 0.94], [0.251, 4.326, 8.809], [5.978, 8.851, 8.953], [3.261, 8.007, 5.697], [2.735, 4.706, 10.024], [8.468, 2.302, 8.431], [10.676, 8.959, 6.829], [5.799, 0.464, 1.791], [4.891, 0.01, 6.921], [7.497, 5.209, 5.225], [8.67, 4.728, 10.214], [8.464, 7.202, 8.541], [4.415, 8.184, 3.062], [5.998, 8.411, 6.206], [8.572, 2.092, 2.812], [3.979, 7.581, 10.49], [10.149, 1.09, 5.975], [0.774, 6.362, 3.391], [0.356, 3.764, 4.776], [2.349, 0.524, 6.156], [6.699, 0.562, 8.909], [1.179, 1.395, 3.486], [10.333, 10.608, 2.009], [7.655, 2.116, 5.781], [6.794, 2.76, 0.121], [2.358, 3.441, 6.815], [5.973, 3.013, 3.238], [1.032, 5.852, 0.414], [4.145, 2.549, 8.829], [2.129, 5.856, 7.7], [4.41, 5.578, 5.431], [3.465, 5.735, 2.205], [9.392, 4.877, 2.488], [0.808, 7.455, 9.203], [1.194, 3.893, 2.046], [0.372, 9.934, 10.313], [9.108, 7.652, 0.195], [6.228, 5.718, 2.589], [8.91, 4.436, 7.222], [8.251, 7.831, 5.076], [8.346, 10.292, 3.912], [6.342, 8.853, 1.611], [2.385, 9.458, 8.167], [10.586, 6.481, 6.076], [4.821, 6.501, 7.846], [1.788, 8.454, 1.508], [7.644, 10.316, 6.562], [3.385, 3.126, 1.084], [9.647, 1.838, 10.713], [5.872, 10.232, 4.317], [1.515, 1.296, 8.784]]}}, "run_times": ["melt and quench on the learned potential PET-MAD-S 1.6 (with VASP's single points, to correct its pressure), 5 runs (100 atoms): 3,050 to 4,756 s each on 16 vCPUs (AMD EPYC, Intel Xeon).", "r²SCAN+rVV10 relaxation in VASP, 6 runs (100 atoms): 557 to 2,786 s each on 16 vCPUs (AMD EPYC, Intel Xeon).", "r²SCAN response to a field in VASP, 4 runs (100 atoms): 1,292 to 2,407 s each on 16 vCPUs (AMD EPYC).", "r²SCAN+rVV10 force constants in VASP, 4 runs (100 atoms): 654 to 868 s each on 16 vCPUs (AMD EPYC, Intel Xeon).", "r²SCAN+rVV10 elastic constants in VASP, 6 runs (100 atoms): 997 to 1,945 s each on 16 vCPUs (AMD EPYC, Intel Xeon).", "HSE06 levels in VASP, 4 runs (100 atoms): 154 to 231 s each on 16 vCPUs (AMD EPYC).", "r²SCAN optical spectrum in VASP, 4 runs (100 atoms): 939 to 1,636 s each on 16 vCPUs (AMD EPYC).", "melt and quench on the learned potential PET-MAD-S 1.6 (100 atoms): 2,505 s on 16 vCPUs (AMD EPYC)."]}